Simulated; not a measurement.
{"fragment": "AlI3", "formula": "AlI3", "covered_by": "Me-amd*, 4 in the cell, or 2.2 a nm²", "abbreviations": {"Me-amd": "N,N'-dimethylacetamidinate, C4H9N2"}, "face": "θ-CuAl₂(001)", "about": "Part of a network of reactions for the thermal atomic layer deposition of CuAl2 on itself. The slab was cut from the crystal at rev-vdW-DF2's lattice (a = 6.044, c = 4.870 Å), and is 7.1 Å thick, with its lowest 55% of atoms held and Al outermost. In rev-vdW-DF2 it had the lowest surface energy of 29 endings of 9 low-index faces that aren't polar, each in its smallest cell, at chemical potentials midway between those of the film's equilibria with its two neighbouring solids. In rev-vdW-DF2's tests of this slab with Cl, CO and an adatom, a finer k-mesh than the energies' moved an energy of adsorption by up to 0.07 eV (5.8%), a wider cell (where the site was the same) by 0.02 eV (1.8%), and more held layers by 0.10 eV (8.0%), where the percentages are of those energies' mean size. The film is taken to be this form of the crystal, though it may grow in another, or be amorphous.", "method": "Plane-wave PAW DFT in our DFT code. rev-vdW-DF2 made the structures and vibrations, from starts that learned potentials proposed, and r²SCAN+rVV10, optB88-vdW and RPBE are single points on those structures. optB88-vdW is close kin to rev-vdW-DF2, so their agreement shows little. RPBE has no dispersion, so it binds large fragments too weakly, to the slab and to each other. A star marks what is adsorbed. Energies are electronic, with no zero-point energy unless they say so. PET-MAD ran with D3 dispersion. The slab is Al80Cu30, with its lowest 60 atoms held, in a cell of 1.83 nm² by 27.5 Å, with a dipole correction. Its k-mesh is 2×2 shifted for structures and 3×3 for energies, which are extrapolated from a Gaussian smearing of 0.2 eV. Each energy had a search for lower electronic states. rev-vdW-DF2's also tested for a magnet, and the other methods have spin only where it found one. In a bond or a structure the slab's atoms are marked (s) and the layer's (l), and z is from the slab's highest atom under the layer alone. Atoms count as bonded within 1.22 times the sum of their covalent radii plus 0.1 Å, and hollows of different stacking aren't told apart. Wavenumbers are with the slab held still, so by the reduced mass the stretch of a bond to one of its atoms is too low, by up to about half where that atom is much the lighter. The layer is held still too, so the stretch of a heavy atom's bond to one of its light atoms can be several times too low. The layer's copies are spectators, and whatever the equation names is added to them. Every structure has that same count, which stay whole on the slab but are arranged anew, and its energy is taken against the layer alone, as its own search arranged it, which needn't be the lowest way. What is added can squeeze the spectators into the rest of a small cell, which can cost more than on a wide face at this coverage. Only a metal atom that is added, bare or in a complex, may bond to spectators, and not if one of its ligands is their like. Any other bond to one counts as another species, and so as another step. Whether such a layer would form, or last at a process's temperature, isn't tested here.", "the_layer_alone_in_rev-vdW-DF2": {"copies_by_their_bonds": {"N to 1 Al (×2)": 4}}, "known_errors": ["Against 9 binding energies of H, O and small molecules on Ru, Rh and Ir, derived from measurements, the mean absolute error was 0.33 eV (29% of the mean size) in rev-vdW-DF2, 0.49 (43%) in r²SCAN+rVV10, 0.33 (29%) in optB88-vdW and 0.29 (25%) in RPBE. In rev-vdW-DF2, all of them were too strong. RPBE's error is mostly that of NH₃ and two alkanes, which it binds too weakly or not at all. In rev-vdW-DF2, 7 differences between them of over 0.2 eV (0.61 on average) were 25% off, and 100% had the right sign. So rev-vdW-DF2 missed our pass mark (0.2 eV and 25%, with differences under 50% off and 85% right in sign). Trends between faces are barely tested. No measured case had a halogen, a precursor or a large ligand, or was on Mo or a compound.", "In all 26 whole reactions that were checked against tabulated enthalpies (of metal halides, carbonyls and RuO₄), all four methods put the way from the gaseous precursor to the film too far uphill, by a mean 1.6 to 1.9 eV a molecule (47% to 57% of the mean size). Their spread doesn't show this error, and how it's shared among the steps is unknown.", "That check is of clean faces. Among spectators only two values were checked, water's binding among O on Ru and CO's barrier to burning among O on Rh (with 0.44 of a layer, against the measured 0.5), and the mean absolute error was 0.18 eV (20% of the mean size) in rev-vdW-DF2, 0.33 (37%) in r²SCAN+rVV10, 0.18 (21%) in optB88-vdW and 0.27 (30%) in RPBE. These are too few for a pass.", "A lower arrangement may exist. A fragment that is no step's reactant has seldom had such a start.", "Of 161 random states and tops on covered faces, a search twice as long from another seed found one lower by over 0.1 eV for 29 (18%), by 1.12 eV at most, and only a higher one for 25. It found one for 1 of the 2 that had none.", "In 14 random cases with no spin in the narrower cells, VASP's r²SCAN+rVV10 gave the saddles' heights over their two ends within 0.008 eV of this program's on average (1.0% of their mean size), and 0.04 eV at worst."], "search": "The learned potential PET-MAD relaxed 56 starts, and then 48 changes to the lowest. The starts brought the free molecule down onto the layer or into a hole in it, or took its poses from the clean face, so a lower form may lie behind a barrier. Some were set aside, as it broke up (3 starts). Another learned potential relaxed the lowest again. DFT relaxed 5 of the proposed structures.", "reaction": "AlI3(g) → AlI3*", "its_energy_eV": {"covered": {"rev-vdW-DF2": -2.52, "r²SCAN+rVV10": -2.58, "optB88-vdW": -2.78, "RPBE": -0.66, "range": "2.12 eV, 99% of their mean size (0.26 eV without RPBE)", "signs": "agree"}}, "entrance": "PET-MAD pressed the molecule through the layer onto the slab and lifted it off in several ways, and DFT relaxed only the highest point of the lowest one or two, with the height of its centre held and springs that keep its bonds from stretching far, which can raise it. A point whose layer then moved by over 0.8 Å is passed over, so the easiest way in may be lower. It lay 4.9 Å from the slab, and at -0.70 eV against the free molecule in rev-vdW-DF2. So no clear barrier over the gas was seen, but the potential may hide one further in. The layer moved by up to 0.4 Å in that relaxation, so a point further in may lie higher.", "in_rev-vdW-DF2": {"bonded": "Al to 1 Al; I to 1 Al", "bonds_to_the_slab_Å": {"Al1–Al(s)": [2.59], "I3–Al(s)": [3.09]}, "own_bonds_Å": {"Al1–I2": 2.64, "Al1–I3": 2.76, "Al1–I4": 2.64}, "bader_charge_e": -1.14, "bader_charges_e": {"Al1": 1.02, "I2": -0.74, "I3": -0.69, "I4": -0.73}, "work_function_eV": {"the_layer_alone": 2.29, "with_it": 3.41}, "wavenumbers_cm-1": "22 27 36 39 40 57 62 66 93 218 267 298", "to_the_nearest_spectators_Å": ["I4–H(l) 3.01", "I2–H(l) 3.12", "I3–C(l) 3.67"], "structure_Å": "Al1 0.00 0.00 2.45; I2 1.62 -1.25 4.12; I3 0.85 2.61 2.67; I4 -2.35 0.10 3.66; Al(s) 0.31 -0.78 -0.01; Al(s) 0.39 3.55 -0.24; H(l) -1.76 -2.73 2.81; H(l) 3.45 -3.50 2.96; C(l) -1.43 5.49 2.53"}, "notes": ["So that value says nothing of the layer's effect, and isn't given."], "run_times": ["a search for a fragment's layers with the learned potential PET-MAD (230 atoms): 6,052 s on 16 vCPUs (AMD EPYC).", "anneals by molecular dynamics, and relaxations with a learned potential, and not DFT (170 atoms): 183 s on one shared H100.", "relaxations with a learned potential, and not DFT, 2 runs (170 to 174 atoms): 3 s each on one shared H100.", "rev-vdW-DF2 relaxation of a slab in our DFT code, 10 runs (170 to 174 atoms): 204 to 1,011 s each on 16 vCPUs (AMD EPYC, Intel Xeon).", "rev-vdW-DF2 single point on a slab in our DFT code, with a search for lower electronic states, 6 runs (170 to 174 atoms): 46 to 1,261 s each on 16 vCPUs (AMD EPYC, Intel Xeon).", "a search for a fragment's poses with the learned potential PET-MAD (114 atoms): 741 s on 16 vCPUs (AMD EPYC).", "a search for a fragment's poses among spectators with the learned potential PET-MAD (174 atoms): 2,388 s on 16 vCPUs (Intel Xeon).", "r²SCAN+rVV10 single point on a slab in our DFT code, with a search for lower electronic states, 3 runs (170 to 174 atoms): 230 to 672 s each on 16 vCPUs (AMD EPYC, Intel Xeon).", "optB88-vdW single point on a slab in our DFT code, with a search for lower electronic states, 3 runs (170 to 174 atoms): 98 to 110 s each on 16 vCPUs (AMD EPYC, Intel Xeon).", "RPBE single point on a slab in our DFT code, with a search for lower electronic states, 3 runs (170 to 174 atoms): 63 to 113 s each on 16 vCPUs (AMD EPYC, Intel Xeon).", "rev-vdW-DF2 force constants of an adsorbate by finite differences in our DFT code (174 atoms): 530 s on 16 vCPUs (AMD EPYC).", "rev-vdW-DF2 relaxation with a molecule's height held in our DFT code, with the learned potential PET-MAD choosing the steps, 2 runs (174 atoms): 536 to 550 s each on 16 vCPUs (AMD EPYC, Intel Xeon).", "r²SCAN+rVV10 single point on a slab in our DFT code, with a search for lower electronic states (174 atoms): 554 s on 32 vCPUs (AMD EPYC).", "optB88-vdW single point on a slab in our DFT code, with a search for lower electronic states (174 atoms): 211 s on 32 vCPUs (AMD EPYC).", "RPBE single point on a slab in our DFT code, with a search for lower electronic states (174 atoms): 341 s on 32 vCPUs (Intel Xeon)."]}